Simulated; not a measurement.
{"formula": "Li2In2SiS6", "space_group": "Cc", "property": "band gap's change with temperature", "method": {"name": "the non-adiabatic theory of Allen, Heine and Cardona, with r²SCAN's electrons and harmonic phonons from displaced atoms in a supercell, and a learned potential's thermal expansion", "program": "VASP 6.6.1, with our DFT code for the Born charges, the electronic permittivity and the expansion's effect on the gap; UPET 0.3.1 for the learned potentials; phonopy 4.13.0 to test the phonons; and our own scripts for the force constants, the longest polar waves, Fröhlich's estimate and the expansion", "known_error": "In our tests on tetrahedral group IV, III–V and II–VI semiconductors, 12 slopes near 300 K were typically 12% off measurement, mostly too gentle, and 15 zero-point shifts 40% off (most against the values in Miglio et al., arXiv:2011.12765), mostly too large in size, but other crystals may err far more: in LiH the method missed nearly all of the gap's measured fall from 0 to 300 K."}, "notes": ["Each shift, and each change of the cell, is from the static crystal, whose atoms are at rest. A band edge's shift is positive upward in energy. The edges' wave vectors are the ground state's, and a real or warm crystal may order its valleys otherwise. Excitons, spin–orbit coupling and the phonons' anharmonicity are left out.", "The thermal expansion is by the quasi-harmonic approximation to first order, in the learned potential PET-OMAD, on a structure that the potential relaxed and DFT didn't. Its strains are put on the cell that is given, and DFT gives their effect on the gap.", "Such potentials' expansions are typically 10 to 20% off measurement, and sometimes far more, and they often err on which axis expands more.", "The phonons were calculated in one supercell, of 88 atoms and with one wave vector for its electrons, and interpolated to a mesh of 10×10×6, with a correction for longer polar waves.", "A broadening of the levels by 20 meV leaves the polar phonons' part of the slope unsure by about 20%, and usually too steep.", "The interpolation has the atoms' dipoles but not their quadrupoles, which overstates the piezoelectric coupling to sound, and can steepen the gap's fall by a few hundredths of a meV/K.", "Fröhlich's binding, αħω, is what the field of the polar phonons alone would give a carrier at its band edge, and is only for comparison. Its mass is the square of the mean of √m over directions and over the edge's bands, a polar phonon's energy from the edge.", "The gap at 300 K is the ground state's gap plus the shift, so it has that gap's error.", "The remaining notes are on the crystal's structure and ground state.", "The gap in r²SCAN is typically 20 to 30% too narrow, by our tests."], "values": {"slope_at_300_K_meV_per_K": -0.84, "zero_point_shift_meV": -201, "shift_at_300_K_meV": -368, "change_from_0_to_300_K_meV": -167, "band_gap_at_300_K_in_r²SCAN_eV": 2.28, "by_vibrations_at_a_fixed_lattice": {"slope_at_300_K_meV_per_K": -0.86, "zero_point_shift_meV": -203, "shift_at_300_K_meV": -377}, "by_thermal_expansion": {"slope_at_300_K_meV_per_K": 0.02, "zero_point_shift_meV": 2, "shift_at_300_K_meV": 9}, "valence_edge_at_a_fixed_lattice": {"at": "Γ", "slope_at_300_K_meV_per_K": 0.46, "zero_point_shift_meV": 114, "shift_at_300_K_meV": 207}, "conduction_edge_at_a_fixed_lattice": {"at": "Γ", "slope_at_300_K_meV_per_K": -0.4, "zero_point_shift_meV": -90, "shift_at_300_K_meV": -170}, "frohlich_coupling": {"hole": 2.3, "electron": 1.4}, "frohlich_binding_meV": {"hole": 79, "electron": 47}, "frohlich_mass_m_e": {"hole": 1.2, "electron": 0.42}, "mean_electronic_permittivity": 4.7, "mean_static_permittivity": 8.9, "mean_polar_phonon_meV": 35, "mean_phonon_meV": 30, "rms_displacement_along_one_axis_pm": {"Li": {"0 K": 10.3, "300 K": 17.0}, "Si": {"0 K": 4.9, "300 K": 9.7}, "S": {"0 K": 5.7, "300 K": 11.9}, "In": {"0 K": 4.3, "300 K": 11.7}}, "volume_change_in_a_learned_potential_percent": {"0 K": 0.93, "300 K": 2.01}, "axes_change_at_300_K_in_a_learned_potential_percent": {"a": 0.88, "b": 0.77, "c": 0.27}}, "measured": ["Measured: band gap 3.61 eV (powder)."], "structure": {"cell": {"a": 12.17, "b": 7.077, "c": 12.15, "beta": 110.04}, "sites": [["Li", "4a", 0, 0.101, 0], ["Li", "4a", 0.2082, 0.2937, 0.6599], ["In", "4a", 0.0218, 0.4022, 0.3093], ["In", "4a", 0.344, 0.0694, 0.0046], ["Si", "4a", 0.2741, 0.2322, 0.2483], ["S", "4a", 0.0159, 0.2545, 0.4916], ["S", "4a", 0.2007, 0.2563, 0.0638], ["S", "4a", 0.2065, 0.0142, 0.7998], ["S", "4a", 0.2259, 0.4768, 0.3226], ["S", "4a", 0.3953, 0.2293, 0.6189], ["S", "4a", 0.4587, 0.2428, 0.3046]], "relaxed_in": "r²SCAN", "starting_structure": "a measured one from the Crystallography Open Database"}, "ground_state": {"method": "r²SCAN", "program": "our DFT code", "energy_above_hull_meV_per_atom": 0, "band_gap_eV": 2.65, "magnetic_order": "none"}, "notes_on_the_results": {"notes": ["A second learned potential, PET-MAD, gives its own expansion, likewise of a structure that it relaxed, which moves the gap by 0 meV at 0 K and −1 meV at 300 K, with a slope of −0.006 meV/K.", "Halving that mesh moves the shifts at 0 and 300 K by 30 and 7 meV, and the slope by 0.11 meV/K.", "In VASP's runs for the vibrations, the gap between the wave vectors of the ground state's edges is 2.67 eV before any shift."]}, "run_times": {"this_property": ["Our DFT code, r²SCAN single point (22 atoms, 32 k-points): 24 s on 4 vCPUs (Intel Xeon).", "Our DFT code, r²SCAN single point, 7 runs (22 atoms, 81 k-points): 9 to 24 s each on 16 vCPUs, summing to 2.0 min.", "Our DFT code, r²SCAN DFPT permittivity and Born charges with their ground state (22 atoms, 32 k-points, further k-points of its own for the field's response): 53 s on 16 vCPUs (AMD EPYC).", "The learned potential PET-OMAD, relaxation, and quasi-harmonic phonons in supercells (22-atom unit cell): 2.6 min on 16 vCPUs (AMD EPYC).", "Our DFT code, r²SCAN single point with band energies, 7 runs (22 atoms, 24 k-points): from 7 s to 21 s (both of those: bands at 34 k-points) on 16 vCPUs, summing to 99 s.", "The learned potential PET-MAD, relaxation, and quasi-harmonic phonons in supercells (22-atom unit cell): 3.3 min on 16 vCPUs (AMD EPYC)."]}}